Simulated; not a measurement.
{"what": "The least recoil energy that knocks O off a surface, as in sputtering and in the ion step of plasma atomic layer etching", "surface": "chlorinated monoclinic HfO₂(-111), with 2.3 terminal Cl and 6.9 bridging Cl per nm²", "kick": "It's given to the O atom, 50° from the outward normal, towards one azimuth that was drawn at random from those with no atom straight ahead.", "series": "Other records change the material, its ending, the modifier, its coverage, the kicked atoms or the angle.", "method": "Born–Oppenheimer molecular dynamics in plane-wave PAW DFT, with r²SCAN in VASP, a cutoff of 400 eV and no dipole correction. It has Γ alone, Gaussian smearing of 0.08 eV, whose free energy it follows, and the PAW files Cl, Hf_pv and O.", "search": "The kicked atoms are given one common velocity, and the rest start still, at 0 K. Velocity Verlet moves them on VASP's forces, with no thermostat and a time step that keeps each move under about 0.1 Å. As bonds stretch, the electrons are solved again from spin-polarised starts, and a lower state is taken. A trial near the threshold then goes back to about where that state became the lower. The energy that it still gains is added to the outward motion of the kicked atoms and their ligands. A trial ends once the leading atom has turned back, or has come clear, with whatever it carries, by 2.5 Å more than the covalent radii's sum and at least 4 Å, or by 0.8 Å less once it's over the whole slab and pulled by under 0.2 eV/Å. One that does neither in 1.6 ps or 700 steps, or that nears the slab's next image, counts as not leaving. One that is clear counts as leaving if it has energy to spare. That is its kinetic energy along the normal, less the binding that remains and the numerical drift of the total energy, of which a hot molecule, or one with atoms that weren't kicked, is charged only its rise's share. The binding comes from the slab and the fragment calculated apart, each neutral and as it stands. Kicks are tried until one that takes it off and one that doesn't lie within 6%. That assumes that a stronger kick never does less, which can fail where the atom runs into others or can take them with it. Where that seemed likely, a weaker kick was tried too.", "limits": "This is one site and one direction, and counts only the first flight. What leaves is taken to be neutral, and the electrons stay in their lowest state that was found. Their total spin is free to change, which a real flight may be too quick for, and would then cost more. There are no vibrations, which would spread the threshold, and no spin–orbit coupling, which would lower it for a heavy open-shell atom. It isn't the ion energy at which sputtering begins, since an ion passes on only part of its energy, and that has to be turned outwards.", "check_against_measurements": "Three thresholds in r²SCAN were checked against electron-beam damage. A threshold's largest part is the energy to free an atom, which was checked by 24 elements' cohesive energies, without zero-point or spin–orbit terms. In r²SCAN those are a mean of 0.36 eV (6%) off, and the differences between elements 0.51 eV (25%), of which 94% have the right sign. The three thresholds meet the marks that were set beforehand, and those differences miss theirs, of 20%. Neither check has a surface of this sort, so it's unchecked.", "slab": "Hf₃₆Cl₂₄O₆₀, over 131 Å². The slab was cut from the bulk crystal, with 3 trilayers, of which the lowest is held. Some of the top layer's O were each exchanged for two Cl, at places that were sought with the learned potential PET-MAD and ranked in r²SCAN+rVV10. Its back has the same ending, which is held too. Its Cl are crowded, as close as about 3 Å, so taking one off also releases strain. Its lattice is r²SCAN+rVV10's, from our DFT code. Its free atoms were relaxed in r²SCAN in VASP, to a largest force of 0.03 eV/Å.", "threshold_in_r²SCAN": {"eV": 13.5, "between_eV": [13.29, 14.02], "found": "where the spare energy vanishes, by interpolation", "the_O_leaves_just_above_it_as": "O", "ratio_to_the_frozen_removal_energy": 1.46}, "the_kicked_atoms": {"about": "In r²SCAN, before the kick. Bonds are judged by distance, up to 1.25 times the covalent radii's sum, but none is counted between a compound's cations, and only one for an H on a non-metal. Bader's charges scatter by about 0.1 e between like atoms.", "kicked_mass_Da": 16.0, "depth_of_the_O_under_the_highest_atom_Å": 2.2, "bonds_to_the_rest_Å": {"O–Hf": [2.02, 2.03, 2.04]}, "in_the_way": "Going straight, a kicked O would pass 1.29 Å from Cl 111. They're 3.54 Å apart at rest, and their covalent radii sum to 1.68. So it probably has to squeeze past, and the threshold may not be a measure of its bonds alone.", "Bader_charges_e": {"the_kicked_O": -1.25, "mean_of_the_atoms_that_hold_it": {"Hf": 2.57}}, "the_slab's_gap_on_these_k_points_eV": 3.66}, "frozen_removal_energy": {"about": "The energy to take the kicked atoms far away with every atom frozen, theirs and the slab's, as single points on the r²SCAN structure. The slab and the free atoms are each neutral, and each the lowest that a few starting spins led to. The other methods start from r²SCAN's electronic states, and only rVV10 has long-range dispersion. Nothing relaxes, so it's more than a desorption energy.", "eV": {"r²SCAN": 9.23, "r²SCAN+rVV10": 9.35, "PBEsol": 9.5, "RPBE": 8.32, "HSE06": 8.88}, "the_methods": "agree that it costs energy", "spread_eV": 1.18, "spread_%_of_r²SCAN's": 12.7, "moments_in_r²SCAN_μB": {"free O": 2, "the slab that is left": 0.0}}, "trials_in_r²SCAN": [{"kick_eV": 12.34, "outcome": "the O turned back", "after_fs": 77, "steps_calculated": 50, "highest_rise_Å": 1.98, "gained_by_changes_of_spin_state_eV": 0.02, "drift_of_the_total_energy_%_of_the_kick": 1.5}, {"kick_eV": 13.29, "outcome": "O comes clear, but would fall back", "after_fs": 215, "steps_calculated": 122, "highest_rise_Å": 4.93, "kinetic_energy_along_the_normal_eV": 0.27, "binding_that_remains_eV": 0.04, "spare_eV": -0.09, "gained_by_changes_of_spin_state_eV": 0.15, "drift_of_the_total_energy_%_of_the_kick": 2.4}, {"kick_eV": 14.02, "outcome": "O leaves", "after_fs": 152, "steps_calculated": 105, "highest_rise_Å": 5.03, "kinetic_energy_along_the_normal_eV": 0.51, "binding_that_remains_eV": 0.02, "spare_eV": 0.21, "gained_by_changes_of_spin_state_eV": 0.06, "drift_of_the_total_energy_%_of_the_kick": 2.0}, {"kick_eV": 15.93, "outcome": "O leaves", "after_fs": 75, "steps_calculated": 77, "highest_rise_Å": 4.4, "kinetic_energy_along_the_normal_eV": 2.5, "binding_that_remains_eV": 0.06, "spare_eV": 2.27, "gained_by_changes_of_spin_state_eV": 0.12, "drift_of_the_total_energy_%_of_the_kick": 1.1}, {"kick_eV": 20.57, "outcome": "O leaves", "after_fs": 53, "steps_calculated": 76, "highest_rise_Å": 4.32, "kinetic_energy_along_the_normal_eV": 5.27, "binding_that_remains_eV": 0.06, "spare_eV": 5.03, "gained_by_changes_of_spin_state_eV": 0.13, "drift_of_the_total_energy_%_of_the_kick": 0.9}], "the_slowest_flight_that_left": {"about": "In r²SCAN, after the kick of 14.02 eV. The rise, the kinetic energy and the pull are along the normal, for the centre of mass of the kicked atoms with any ligands that hung on them, less any that have broken away. Their moment is that within the PAW spheres, which hold only part of it.", "columns": ["fs", "rise_Å", "kinetic_energy_eV", "the_cell's_potential_energy_eV", "pull_back_eV_per_Å", "moment_μB"], "rows": [[6.41, 0.53, 5.48, 2.36, 1.51, 0.0], [12.99, 1.03, 3.68, 6.08, 5.65, 0.0], [22.59, 1.54, 1.49, 8.86, 2.72, 0.0], [36.0, 2.03, 1.08, 9.58, -0.5, 0.0], [49.25, 2.5, 0.88, 10.5, 0.96, 0.0], [69.83, 3.03, 0.26, 10.57, 1.27, 0.0], [91.66, 3.54, 0.8, 10.66, 1.53, 0.0], [111.91, 4.02, 0.5, 11.17, -0.26, 1.44], [131.94, 4.52, 0.52, 10.96, 0.01, 1.56], [152.13, 5.03, 0.51, 10.69, 0.05, 1.55]], "hardest_pull_eV_per_Å": 5.74, "at_a_rise_of_Å": 1.09, "as_O_comes_clear": {"angle_from_the_normal_deg": 60, "kinetic_energy_of_its_sideways_motion_eV": 1.47, "kinetic_energy_of_the_slab_eV": 1.62, "largest_move_of_an_atom_of_the_slab_Å": 0.9}}, "least_energy_of_a_particle_that_could_give_the_kick": {"about": "By the kinematics of one elastic head-on collision, from the r²SCAN threshold. They hold only for one direct hit from behind the atom, as by an electron that has crossed a thin foil, and aren't thresholds for a plasma's ions.", "an_ion_eV": {"He": 21.1, "Ne": 13.7, "Ar": 16.5, "Kr": 25.1, "Xe": 34.9}, "an_electron_keV": 90.4}, "tests_of_the_method": {"The frozen removal energy in r²SCAN on a shifted 2×2 mesh": {"eV": 9.25, "difference_eV": 0.02, "difference_%": 0.2}, "The frozen removal energy in r²SCAN with harder or semicore PAW files at 600 eV": {"eV": 9.12, "difference_eV": -0.12, "difference_%": -1.2}}, "structure": {"about": "In Å, with atoms counted from 0.", "cell": [[11.87, 0.0, 0.0], [-4.945, 11.033, 0.0], [0.0, 0.0, 25.3]], "symbols": ["Cl", "Cl", "Cl", "Cl", "Cl", "Cl", "Cl", "Cl", "Cl", "Cl", "Cl", "Cl", "Hf", "Hf", "Hf", "O", "O", "O", "Hf", "Hf", "Hf", "O", "O", "O", "Hf", "Hf", "Hf", "O", "O", "O", "Hf", "Hf", "Hf", "O", "O", "O", "O", "O", "O", "O", "O", "O", "O", "O", "O", "O", "O", "O", "O", "O", "O", "Hf", "Hf", "Hf", "O", "O", "O", "Hf", "Hf", "Hf", "Hf", "Hf", "Hf", "O", "O", "O", "Hf", "Hf", "Hf", "O", "O", "O", "O", "O", "O", "O", "O", "O", "O", "O", "O", "O", "O", "O", "O", "O", "O", "Hf", "Hf", "Hf", "O", "O", "O", "Hf", "Hf", "Hf", "O", "O", "O", "Hf", "Hf", "Hf", "O", "O", "O", "Hf", "Hf", "Hf", "Cl", "Cl", "Cl", "Cl", "Cl", "Cl", "Cl", "Cl", "Cl", "Cl", "Cl", "Cl"], "positions": [[5.172, 9.465, 2.0], [4.512, 2.11, 2.0], [-1.092, 5.788, 2.001], [5.913, 6.187, 2.468], [-0.351, 2.509, 2.469], [0.31, 9.863, 2.469], [7.944, 3.608, 2.684], [-3.265, 10.963, 2.684], [2.34, 7.286, 2.684], [-3.322, 7.982, 2.99], [2.283, 4.305, 2.99], [7.888, 0.628, 2.99], [3.989, 6.012, 4.177], [9.594, 2.335, 4.177], [-1.616, 9.69, 4.177], [4.785, 4.146, 4.191], [10.39, 0.469, 4.192], [-0.821, 7.824, 4.192], [3.752, 2.41, 4.281], [4.412, 9.765, 4.281], [-1.853, 6.087, 4.281], [4.139, 0.48, 4.472], [4.799, 7.835, 4.473], [-1.466, 4.158, 4.473], [6.784, 7.429, 4.666], [0.519, 3.752, 4.666], [6.124, 0.074, 4.667], [2.44, 9.406, 4.759], [1.78, 2.051, 4.759], [8.045, 5.728, 4.76], [1.112, 7.775, 4.874], [6.717, 4.098, 4.874], [0.452, 0.42, 4.874], [0.29, 5.77, 5.122], [6.556, 9.447, 5.122], [5.896, 2.092, 5.122], [-0.585, 2.196, 5.509], [5.68, 5.873, 5.509], [0.076, 9.551, 5.509], [2.778, 6.569, 5.671], [8.383, 2.891, 5.671], [-2.828, 10.246, 5.671], [3.759, 2.913, 6.388], [4.419, 10.268, 6.388], [-1.846, 6.59, 6.388], [7.28, 7.544, 6.746], [1.015, 3.867, 6.746], [6.62, 0.189, 6.746], [0.235, 0.289, 6.978], [0.895, 7.644, 6.978], [6.5, 3.966, 6.978], [5.435, 2.033, 7.279], [6.095, 9.388, 7.279], [-0.17, 5.71, 7.279], [-1.411, 4.086, 7.462], [4.194, 0.408, 7.462], [4.854, 7.763, 7.463], [0.386, 9.67, 7.616], [5.991, 5.993, 7.616], [-0.275, 2.315, 7.616], [2.926, 7.151, 7.663], [8.531, 3.473, 7.663], [-2.679, 10.828, 7.663], [4.065, 5.369, 7.818], [-1.54, 9.046, 7.818], [9.67, 1.691, 7.818], [2.829, 3.737, 7.979], [8.434, 0.059, 7.979], [-2.776, 7.414, 7.979], [1.752, 1.819, 8.292], [8.017, 5.497, 8.292], [2.412, 9.174, 8.292], [-3.972, 9.262, 8.51], [1.633, 5.585, 8.51], [7.238, 1.907, 8.51], [4.501, 2.855, 8.872], [5.162, 10.21, 8.872], [-1.104, 6.532, 8.873], [0.526, 10.232, 9.638], [6.131, 6.555, 9.638], [-0.135, 2.877, 9.638], [-2.377, 10.934, 9.743], [8.834, 3.579, 9.744], [3.228, 7.256, 9.743], [-3.237, 7.356, 10.138], [2.368, 3.678, 10.138], [7.974, 0.001, 10.138], [2.203, 9.029, 10.4], [7.808, 5.352, 10.4], [1.543, 1.674, 10.4], [6.471, 3.735, 10.518], [0.866, 7.412, 10.519], [0.206, 0.057, 10.519], [-3.482, 9.379, 10.56], [2.123, 5.701, 10.559], [7.728, 2.024, 10.56], [4.098, 5.297, 10.821], [9.703, 1.619, 10.821], [-1.507, 8.975, 10.821], [4.493, 3.368, 10.985], [5.153, 10.723, 10.985], [-1.113, 7.045, 10.985], [3.465, 1.625, 11.084], [4.125, 8.98, 11.084], [-2.141, 5.302, 11.085], [-0.704, 10.792, 11.123], [4.901, 7.115, 11.123], [-1.364, 3.437, 11.123], [6.64, 8.822, 12.243], [0.375, 5.144, 12.243], [5.98, 1.467, 12.243], [0.315, 2.178, 12.59], [0.975, 9.534, 12.59], [6.58, 5.856, 12.59], [-2.61, 10.618, 12.807], [2.995, 6.941, 12.807], [8.6, 3.263, 12.808], [3.791, 3.652, 13.28], [-1.811, 7.33, 13.281], [4.452, 11.007, 13.28]], "held_atoms": [0, 1, 2, 3, 4, 5, 6, 7, 8, 9, 10, 11, 12, 13, 14, 15, 16, 17, 18, 19, 20, 21, 22, 23, 24, 25, 26, 27, 28, 29, 30, 31, 32, 33, 34, 35, 36, 37, 38, 39, 40, 41], "kicked_atoms": [102], "direction_of_the_kick": [-0.672, 0.367, 0.643], "moves_of_over_0.2_Å_by_the_end_of_the_trial_at_14.02_eV": {"O 97": [-0.14, 0.01, 0.15], "O 102": [-6.96, 1.42, 5.03], "Cl 111": [-0.52, 0.44, 0.58], "Cl 114": [0.01, 0.64, -0.08], "Cl 116": [-0.35, 0.03, -0.09], "Cl 117": [0.43, -0.06, 0.12], "Cl 119": [-0.42, -0.23, -0.12]}}, "run_times": ["r²SCAN relaxation in VASP (120 atoms): 1,128 s on 32 vCPUs (AMD EPYC).", "single point in VASP (r²SCAN), 10 runs (119 to 120 atoms): 141 to 623 s each on 32 vCPUs (AMD EPYC, Intel Xeon).", "single points of a free atom or molecule in VASP, in several spin states (r²SCAN), 2 runs (1 atoms): 37 to 46 s each on 16 vCPUs (AMD EPYC).", "a leg of a r²SCAN trajectory in VASP, 16 runs (120 atoms): 1,273 to 5,138 s each on 32 vCPUs (AMD EPYC, Intel Xeon).", "single points in VASP (r²SCAN, r²SCAN+rVV10, PBEsol, RPBE), 2 runs (119 to 120 atoms): 327 to 394 s each on 32 vCPUs (AMD EPYC, Intel Xeon).", "single points of a free atom or molecule in VASP, in several spin states (r²SCAN, r²SCAN+rVV10, PBEsol, RPBE) (1 atoms): 45 s on 16 vCPUs (AMD EPYC).", "r²SCAN single point in VASP, with Bader's charges by critic2 (120 atoms): 164 s on 32 vCPUs (AMD EPYC).", "single points in VASP (r²SCAN, HSE06), 2 runs (119 to 120 atoms): 1,185 to 1,320 s each on 32 vCPUs (AMD EPYC).", "single points of a free atom or molecule in VASP, in several spin states (r²SCAN, HSE06) (1 atoms): 55 s on 16 vCPUs (AMD EPYC)."]}